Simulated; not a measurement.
{"formula": "ZnS", "space_group": "P6_3mc", "property": "surface energy and band edges", "of": {"face": "(2 1 -3 0)", "termination": "ZnS, with ZnS at 0.42 Å beneath it as cut"}, "method": {"name": "r²SCAN on a slab, with HSE06 for the band edges that are marked so", "program": "dft", "known_error": "In our tests on ten faces, ionisation energies were on average 0.4 eV off in HSE06 and 0.8 in r²SCAN, and up to 1.1 and 1.7 too low (MgO), and seven faces' affinities 0.3 and 0.4 eV off on average, and up to 0.9 and 1.2; the surface energy is untested."}, "notes": ["The cut breaks 9.5 Zn–S (2.33 Å) bonds per nm², for the two new faces together.", "The slab is bare and stoichiometric. A learned potential (PET-OMat) chose its cut and starting positions, from which r²SCAN relaxed it, with its middle held. A reconstruction may have been missed.", "The remaining notes are on the crystal's structure and ground state.", "The gap in r²SCAN is typically 20 to 30% too narrow, by our tests."], "values": {"surface_energy_J_per_m2": 0.51, "ionisation_energy_eV": 6.3, "electron_affinity_eV": 3.53, "ionisation_energy_hse06_eV": 6.75, "electron_affinity_hse06_eV": 3.31, "gap_at_face_eV": 2.78, "tensile_surface_stress_averaged_over_directions_N_per_m": 0.1, "outer_atoms_move_out_from_slab_middle_A": {"Zn": -0.5, "S": 0.11}}, "measured": ["Measured on ZnS (zincblende, F-43m): electron affinity 3.9 eV.", "Measured on ZnS (phase not stated): electron affinity 3.9 eV (300 K).", "Measured on ZnS (phase not stated): ionisation energy 7.5 eV (photothreshold).", "Measured on ZnS (phase not stated): ionisation energy 7.5 eV.", "Measured on ZnS (phase not stated): ionisation energy 7.6 eV."], "structure": {"cell": {"a": 3.806, "c": 6.245}, "sites": [["Zn", "2b", "1/3", "2/3", 0], ["S", "2b", "1/3", "2/3", 0.3743]], "relaxed_in": "r²SCAN", "starting_structure": "a measured one from the Crystallography Open Database", "slab": {"atoms": 56, "thickness_A": 17.4, "surface_cell": {"a": 6.24, "b": 10.07, "gamma": 90.0}}}, "ground_state": {"method": "r²SCAN", "program": "dft", "energy_above_hull_meV_per_atom": 0, "magnetic_order": "none"}, "run_times": {"this_property": ["The learned potential PET-OMat, first guess at the structure, which DFT may not use (4 atoms): 9 s on 4 vCPUs (AMD EPYC).", "The learned potential PET-OMat, screening and relaxations of candidate slabs, 3 runs (at most 128 atoms): from 19 s (1 face) to 78 s (12 faces) on 16 vCPUs (Intel Xeon), summing to 2.1 min.", "r²SCAN relaxation in a fixed cell, 6 runs (cell with vacuum): from 10 s (20 atoms, 15 k-points, 3 steps) to 29 s (56 atoms, 6 k-points, 4 steps) on 16 vCPUs (AMD EPYC), summing to 97 s.", "r²SCAN single point, 10 runs: from 7 s (4 atoms, 192 k-points) to 48 s (28 atoms, 16 k-points, cell with vacuum) on 4 vCPUs, summing to 4.3 min.", "r²SCAN single point, 2 runs (cell with vacuum): 22 s (40 atoms, 16 k-points) and 28 s (56 atoms, 8 k-points) on 16 vCPUs (AMD EPYC).", "r²SCAN single point with band energies, 3 runs (cell with vacuum): from 35 s (28 atoms, 24 k-points, bands at 26 k-points) to 58 s (56 atoms, 8 k-points, bands at 14 k-points) on 16 vCPUs (AMD EPYC), summing to 2.1 min.", "r²SCAN single point with band energies (4 atoms, 144 k-points, bands at 1 k-point): 6 s on 4 vCPUs (AMD EPYC).", "HSE06 single point (4 atoms, 144 k-points): 11 s on 16 vCPUs (Intel Xeon).", "HSE06 single point, 3 runs (cell with vacuum): from 2.0 min (20 atoms, 8 k-points) to 6.7 min (36 atoms, 4 k-points) on 16 vCPUs (AMD EPYC), summing to 11 min.", "Together these used 5.1 vCPU-hours.", "These runs were for 3 cuts of its faces together."]}}